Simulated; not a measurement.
{"formula": "C17H15N3S2", "space_group": "P-1", "property": "effective masses", "method": {"name": "r²SCAN+rVV10 without spin–orbit coupling or phonons, as the bare bands' conductivity masses, averaged over each edge's carriers at 300 K", "program": "The DFT code and BoltzTraP2 26.3.1"}, "notes": ["A carrier's mass is the harmonic mean over directions.", "The distance to the next band is the least at one k-point, among the states within 0.1 eV of the edge.", "A density-of-states mass gives the effective density of states at 300 K, and can lie under the conductivity mass where a band isn't parabolic.", "Values are capped at 50 mₑ. A heavier mass is only rough, and the interpolation's noise can make it far too light.", "Coordinates of k are in the reciprocal axes of the conventional cell.", "The remaining notes are on the crystal's structure and ground state.", "In a crystal of molecules, the gap in r²SCAN+rVV10 was typically 35 to 45% narrower than by G₀W₀ in our tests."], "caution": "Some of these results are doubtful; see the notes after them.", "structure": {"cell": {"a": 5.588, "b": 11.35, "c": 12.001, "alpha": 101.1, "beta": 91.7, "gamma": 99.26}, "sites": [["C", "2i", 0.0386, 0.3601, 0.103], ["C", "2i", 0.0376, 0.7526, 0.8675], ["C", "2i", 0.0636, 0.7502, 0.4988], ["C", "2i", 0.0818, 0.1498, 0.091], ["C", "2i", 0.1209, 0.2177, 0.4417], ["C", "2i", 0.1493, 0.7147, 0.2093], ["C", "2i", 0.2093, 0.8379, 0.2063], ["C", "2i", 0.2378, 0.3749, 0.0373], ["C", "2i", 0.2785, 0.1658, 0.0245], ["C", "2i", 0.3151, 0.6551, 0.2551], ["C", "2i", 0.3182, 0.3035, 0.4023], ["C", "2i", 0.3457, 0.7064, 0.7261], ["C", "2i", 0.3602, 0.2792, 0.9983], ["C", "2i", 0.4013, 0.1064, 0.313], ["C", "2i", 0.3966, 0.1574, 0.7035], ["C", "2i", 0.4365, 0.903, 0.2517], ["C", "2i", 0.4577, 0.2804, 0.702], ["H", "2i", -0.0286, 0.6658, 0.1754], ["H", "2i", 0.0199, 0.0618, 0.1126], ["H", "2i", 0.0564, 0.5652, 0.8681], ["H", "2i", 0.0817, 0.655, 0.4762], ["H", "2i", 0.08, 0.883, 0.1687], ["H", "2i", 0.198, 0.8163, 0.4704], ["H", "2i", 0.2196, 0.107, 0.6703], ["H", "2i", 0.2416, 0.3679, 0.3607], ["H", "2i", 0.296, 0.4634, 0.016], ["H", "2i", 0.2684, 0.5593, 0.2576], ["H", "2i", 0.295, 0.8711, 0.8048], ["H", "2i", 0.3257, 0.3257, 0.6671], ["H", "2i", 0.3706, 0.0896, 0.9939], ["H", "2i", 0.439, 0.3568, 0.4743], ["H", "2i", 0.5159, 0.292, 0.9477], ["N", "2i", 0.2338, 0.7793, 0.8014], ["N", "2i", 0.4587, 0.2316, 0.3222], ["N", "2i", 0.4936, 0.9721, 0.7494], ["S", "2i", 0.1669, 0.067, 0.4012], ["S", "2i", 0.2693, 0.5555, 0.6848]], "relaxed_in": "r²SCAN+rVV10", "starting_structure": "a measured one from the Crystallography Open Database"}, "values": {"electron_mass_mₑ": 5.0, "electron_masses_by_direction_mₑ": {"at 16° from the normal to the ac plane": 2.3, "at 20° from a": 8.4, "at 16° from the normal to the ab plane": 22}, "electron_density_of_states_mass_mₑ": 5.6, "effective_density_of_conduction_states_at_300_K_per_cm3": 3.3e+20, "conduction_bottom_at": "zone-boundary point k = (0, 0.5, −0.5)", "distance_to_the_next_conduction_band_eV": 0.02, "hole_mass_mₑ": 32, "hole_masses_by_direction_mₑ": {"at 29° from [10−1]": 19, "at 17° from the normal to the ac plane": 37, "at 16° from [101]": "over 50"}, "hole_density_of_states_mass_mₑ": 15, "effective_density_of_valence_states_at_300_K_per_cm3": 1.4e+21, "valence_top_at": "near k = (0.07, 0.42, −0.24)", "distance_to_the_next_valence_band_eV": 0.0}, "ground_state": {"method": "r²SCAN+rVV10", "program": "dft", "energy_above_hull_meV_per_atom": 219, "magnetic_order": "none"}, "notes_on_the_results": {"notes": ["The conduction band comes within 0.02 eV of its bottom at a point near k = (0.07, 0.42, −0.24) too.", "Holes, whose edge lies at a point near k = (0.07, 0.42, −0.24): 18.7 mₑ at 29° from [10−1], 36.9 at 17° from the normal to the ac plane and 75 at 16° from [101], with a harmonic mean of 32.0. Their density-of-states mass, with all bands and valleys, is 14.9 mₑ. At the edge's own wavevector, the next band lies 0.06 eV lower. Among the states within 0.1 eV of the edge, that vertical distance falls to zero.", "HSE06 puts the conduction bottom at zone-boundary point k = (0, 0.5, 0), so the electrons' masses may differ from these.", "HSE06 puts the valence top at zone-boundary point k = (0, 0.5, 0), so the holes' masses may differ from these.", "A check of the slopes at some points suggests that the interpolation makes the holes about 9% too heavy."], "on_the_method": {"known_error": "We have no test on crystals of molecules or on bands as narrow as its electrons' and holes', whose masses depend strongly on the functional, and whose real carriers often hop as small polarons."}}, "run_times": {"this_property": ["r²SCAN+rVV10 single point with band energies, 6 runs (74 atoms, 16 k-points): from 8 s (bands at 2 k-points) to 2.0 min (bands at 320 k-points) on 16 vCPUs (AMD EPYC), summing to 4.7 min.", "BoltzTraP2, band interpolation and Boltzmann transport (74 atoms, 8 bands, 543 irreducible k-points): 5 s on 4 vCPUs (AMD EPYC).", "Together these used 76 vCPU-minutes."]}}